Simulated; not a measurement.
{"formula": "EuSbO2Br", "space_group": "Cmcm", "property": "Mössbauer parameters", "of": {"nucleus": "121Sb"}, "method": {"name": "r²SCAN", "program": "dft", "known_error": "In our tests its isomer shifts missed 16 measured ones by 0.5 mm/s on average, and its quadrupole couplings missed 83 measured ones of various elements, three of them Sb's, by 10% in the median."}, "notes": ["The parameters are for atoms at rest. Velocities are for the γ ray of 37.13 keV. The coupling is eQVzz, for the ground level's tabulated quadrupole moment Q of −543 mb (Stone, IAEA, INDC(NDS)-0833, 2021).", "The hyperfine field rests on the calculated magnetic order, leaves out its orbital and dipolar parts, and isn't given as a value. At Sb in Pd₂MnSb it was 15% too large (Phys. Rev. C 13, OSTI 7362589).", "The isomer shift is against InSb, from the density at the nucleus by a straight line that is fitted to the measured shifts of 16 sites. In our tests that line put InSb itself at +0.47 mm/s, and not at zero. How well it ranks similar crystals hasn't been tested.", "Spin–orbit coupling is left out, which can move the gradients at and beside Eu and Sb. In our tests it moved some heavy elements' by next to nothing, and Bi's in Bi₂Se₃ by over half.", "The gradients are those of the magnetic state, whose order, uneven filling of the orbitals or slight distortion can give a site a gradient or an asymmetry that the structure's symmetry forbids.", "The remaining notes are on the crystal's structure and ground state.", "r²SCAN can make the volume of a compound of divalent Eu 5% too small.", "r²SCAN puts europium's filled 4f states too high, so the real gap may be much wider than r²SCAN's.", "The ground state's two gaps alone don't show whether spin–orbit coupling has inverted the bands.", "With spin–orbit coupling a gap in r²SCAN is usually too narrow, unless the bands are inverted, so it needn't be nearer the real one than the gap without.", "r²SCAN can choose the wrong magnetic order, or give one to a crystal that really has none."], "caution": "The crystal's structure or ground state is in some doubt; see the notes after the results.", "values": {"sites": {"Sb": {"isomer_shift_mm_per_s": -3.67, "quadrupole_coupling_mm_per_s": 12.42, "Vzz_1e21_V_per_m2": -28.3, "asymmetry": 0.19, "Vzz_axis": "along b", "contact_hyperfine_field_T": null}}}, "structure": {"cell": {"a": 5.708, "b": 12.542, "c": 5.494}, "sites": [["Eu", "4c", 0, 0.1134, 0.25], ["Sb", "4c", 0, 0.4257, 0.25], ["O", "8e", 0.2752, 0, 0], ["Br", "4c", 0, 0.7559, 0.25]], "relaxed_in": "r²SCAN", "starting_structure": "a calculated one, made by putting other elements into a structure from the Materials Project or the Crystallography Open Database and relaxing it with the learned potential PET-OMat"}, "ground_state": {"method": "r²SCAN", "program": "dft", "energy_above_hull_meV_per_atom": 0, "magnetic_order": "ferromagnetic"}, "notes_on_the_results": {"notes": ["At Sb the calculation gives a contact hyperfine field of +3.3 T, counted as positive along the crystal's net spin moment.", "By Löwdin's projections, Sb's valence shell holds 1.63 s and 1.95 p electrons, of which the p orbital along the axis of Vzz holds 0.87 electrons, and the two across it 0.54 each on average. These counts move charge from anions to cations, so they compare only between sites with like neighbours, and to about 0.03 electron. In our tests such counts followed large changes of a gradient, but not always those of about 10%. In a few test crystals an s electron was worth about −19 mm/s of shift, and a p electron +1.", "The remaining notes are on the crystal's structure and ground state.", "Going by its formulas, the lowest mixture of competing phases holds more trivalent Eu than the crystal does. r²SCAN binds that ion too weakly, and so puts the crystal too low against that mixture."]}, "run_times": {"this_property": ["r²SCAN single point with electric field gradients (10 atoms, 240 k-points, spin-polarised): 2.3 min on 4 vCPUs (Intel Xeon).", "r²SCAN single point (10 atoms, 240 k-points, spin-polarised): 2.1 min on 4 vCPUs (Intel Xeon).", "Together these used 17 vCPU-minutes."]}}